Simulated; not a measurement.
{"formula": "CsNaFe2I8", "space_group": "P-3", "property": "band gap", "method": {"name": "HSE06, without phonons or spin–orbit coupling, but for the values that name the coupling", "program": "dft", "known_error": "In our tests on 44 magnetic insulators of 3d metals, HSE06 missed the measured gap, mostly an edge of absorption, by 0.7 eV on average, and was usually too wide."}, "notes": ["Whether the gap is direct is judged in the zone of the magnetic cell, which is twice as large as the crystal's primitive cell and folds its bands.", "That is with the moments along c, and is only an estimate, since a magnet's band edges may be other states in the two methods.", "The remaining notes are on the crystal's structure and ground state.", "r²SCAN+U+rVV10 can choose the wrong magnetic order, or give one to a crystal that really has none."], "caution": "The crystal's structure or ground state is in some doubt; see the notes after the results.", "structure": {"cell": {"a": 7.32, "c": 10.537}, "sites": [["Cs", "1a", 0, 0, 0], ["Na", "1b", 0, 0, 0.5], ["Fe", "2d", "1/3", "2/3", 0.246], ["I", "2d", "1/3", "2/3", 0.0038], ["I", "6g", -0.006, 0.3396, 0.3199]], "relaxed_in": "r²SCAN+U+rVV10 (U = 2.5 eV on Fe)", "starting_structure": "a calculated one from the Alexandria database"}, "values": {"band_gap_eV": 2.34, "gap_type": "indirect", "least_direct_gap_eV": 2.38, "band_gap_with_spin_orbit_eV": 2.17, "sizes_of_the_largest_moments_within_atomic_spheres_μB": {"Fe": 3.88, "I": 0.13}}, "ground_state": {"method": "r²SCAN+U+rVV10", "program": "dft", "energy_above_hull_meV_per_atom": 46, "band_gap_eV": 1.6, "band_gap_with_spin_orbit_eV": 1.42, "magnetic_order": "antiferromagnetic"}, "notes_on_the_results": {"notes": ["The gap with spin–orbit coupling is HSE06's, less the 0.17 eV that the coupling takes from the gap in r²SCAN+U+rVV10 on this structure.", "The remaining notes are on the crystal's structure and ground state.", "The ground state's band edges weren't searched for again with spin–orbit coupling, so its gap with that may be too wide."]}, "run_times": {"this_property": ["HSE06 single point with band energies (24 atoms, 6 k-points, bands at 9 k-points, spin-polarised): 4.0 min on 32 vCPUs (Intel Xeon)."]}}